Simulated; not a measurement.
{"formula": "Zr3Se", "space_group": "Pnma", "property": "dilute substitutional solute", "of": {"solute": "Cu"}, "method": {"name": "r²SCAN supercell, relaxed in a fixed cell and corrected for its strain", "program": "dft", "known_error": "In pure non-magnetic metals, plain r²SCAN missed 22 measured heats of solution by 0.13 eV on average and up to 0.5, 32 changes of volume by 0.6 Å³ and up to 3.8, with transition metals' the worst, and 18 bindings with a vacancy by 0.07 eV and up to 0.2, and all three heats at saturation were 0.3 to 0.7 eV too high; no compound was checked."}, "notes": ["One atom of Cu took the place of one of Se or Zr in a supercell of 64 atoms that repeats every 11.4 Å, and the atoms were relaxed in the fixed cell. Each of three unlike sites was calculated.", "An element's sites are numbered in the order in which the structure lists them."], "structure": {"cell": {"a": 6.708, "b": 8.734, "c": 5.679}, "sites": [["Zr", "4c", 0.0233, 0.25, 0.1267], ["Zr", "8d", 0.1995, 0.0402, 0.6282], ["Se", "4c", 0.3956, 0.25, 0.9047]], "relaxed_in": "r²SCAN", "starting_structure": "a calculated one from the Alexandria database"}, "values": {"replaces": "Se", "heat_of_solution_from_its_element_eV": -0.21, "chemical_potential_of_the_replaced_atom_for_that_heat_from_its_element_eV": -3.17, "heat_of_solution_at_saturation_eV": 0.21, "change_of_volume_Å3_per_solute_atom": 1.4}, "ground_state": {"method": "r²SCAN", "program": "dft", "energy_above_hull_meV_per_atom": 9, "magnetic_order": "none"}, "notes_on_the_results": {"notes": ["Its heat of solution on Se is −0.21 eV, counted from fcc Cu (space group Fm-3m), so dissolving it gives off heat. That is for the growth of the host that favours the solute most, with a chemical potential, counted from the element at 0 K, of −3.17 eV for Se, in equilibrium with elemental Zr and solid Zr₂Se from the Materials Project. The heat would be 1.36 eV on Zr1 and 1.46 eV on Zr2, in the growth that favours each. At saturation the heat on Se is 0.21 eV, with chemical potentials, counted from the elements at 0 K, of −0.43 eV for Cu and −3.17 eV for Se, in equilibrium with solid Zr₂Se from the Materials Project and solid Zr₆CuSe₂ (structure by analogy). That heat depends on how stable solid Zr₆CuSe₂ really is, for which only a predicted structure was used. The higher the heat at saturation, the less dissolves.", "With the Cu on Se, relaxing moves the nearest atoms: 9 Zr by between 0.09 Å inwards and 0.05 Å outwards. The Cu ends 0.08 Å off the site, and as nearest neighbours has 9 Zr at 2.66 to 3.23 Å. By the cell's stress and the host's bulk modulus, each atom of Cu would swell the crystal by 1.4 Å³, or 7% of a mean atom's volume. The Cu has next to no moment.", "On Zr1 the Cu would change the volume by −5.2 Å³, and has 3 Se at 2.53 to 3.57 Å and 9 Zr at 2.98 to 3.39 Å. On Zr2 it would change the volume by −5.8 Å³, and has 3 Se at 2.67 to 3.06 Å and 6 Zr at 2.93 to 3.20 Å.", "No site between the atoms was calculated. Each cell was relaxed again after the Cu had been pushed 0.3 Å off its place, so that no symmetry could hold it. That gained no more than 0.02 eV. A lower form may still have been missed. Zero-point motion and the entropy of vibrations are left out."]}, "run_times": {"this_property": ["Choice of a supercell: 3 s on 16 vCPUs (AMD EPYC).", "r²SCAN single point, 9 runs: from 48 s (16 atoms, 500 k-points) to 5.6 min (64 atoms, 5×5×5 k-mesh) on 16 vCPUs, summing to 26 min.", "r²SCAN relaxation in a fixed cell, 9 runs (64 atoms, 16 k-points): from 70 s (4 steps) to 3.5 min (8 steps) on 16 vCPUs (Intel Xeon), summing to 21 min.", "Together these used 13 vCPU-hours.", "Its runs, timed or not, include those on the perfect crystal, but not any shared ones behind its elements' energies and its competing phases."]}}